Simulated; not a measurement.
{"title": "On bare monoclinic ZrO₂(-111), TiCl₄ converts the oxide: one Zr atom leaves with Cl ligands, and the rest of the reagent stays", "sort": "conversion", "process": "A model of a step in thermal atomic layer etching. Materials and reagents are varied systematically, so this pair needn't be a known or workable etch.", "surface": "bare monoclinic ZrO₂(-111). The reacting atom is one of the top Zr atoms, chosen for its low coordination. It starts with 6 O as neighbours.", "notation": "Each energy is that of its equation's right side less the left, so it's negative where energy is released. What isn't in square brackets is a gas.", "series": [{"series": "On oxides, TiCl₄ converts the oxide: a metal atom leaves with Cl ligands, and the rest of the reagent stays", "what_changes": "the surface", "here": "bare monoclinic ZrO₂(-111)"}, {"series": "On bare monoclinic ZrO₂(-111), a reagent converts the oxide: one Zr atom leaves with Cl ligands, and the rest of the reagent stays", "what_changes": "the reagent", "here": "TiCl₄"}, {"series": "On bare monoclinic ZrO₂(-111), MCl₄ converts the oxide: one Zr atom leaves with Cl ligands, and the rest of the reagent stays", "what_changes": "the central atom M", "here": "Ti"}], "method": {"slab": "The slab was cut from the bulk crystal, with 3 trilayers, of which the lowest is held. Its back is bare and relaxed. For this record DFT relaxed all but the 36 held atoms of the slab's 108 (Zr₃₆O₇₂), in a periodic cell of 11.97 by 12.18 Å at 114° (1.33 nm²) that is 27.5 Å high.", "dft": "Plane-wave PAW DFT in our DFT code, with a cutoff of 570 eV (around which the plane waves fade out), the Γ point alone, Gaussian smearing of 0.02 eV and a dipole correction. Each gas is one molecule in a box, at the same cutoff. Structures were converged on r²SCAN+rVV10's own forces, to 0.03 eV/Å unless a doubt says otherwise, by our optimiser, in which a learned potential only chooses the next point. Each energy is then a single point with a search for lower electronic states, magnetic ones included. The values in HSE06-D3(BJ), rev-vdW-DF2, RPBE and ωB97M-V are such single points on r²SCAN+rVV10's structures, and not those methods' own minima or saddles. RPBE has no dispersion term, so can put a state that dispersion binds, as it does a large adsorbed molecule, far too high. The values on a finer k-mesh are single points on the same structures.", "search": "Each changed surface was searched with the potential PET-MAD-S 1.6, learned from r²SCAN without spin, with D3(BJ) added, in 432 relaxations from random starts, short hot dynamics, ligands placed anew and hops of anions. Only forms in which every ligand is whole and bonded to some metal atom or the new centre, and no other metal atom has moved by over 1.6 Å, were counted. Those counts include a deeper search, from new starts and with more moves of anions, for the surface with 1 Ti in place of its Zr atom. Molecules' shapes and spins were searched with the learned potential OrbMol-v2. DFT relaxed the lowest one or few of each, and its own lowest is given. A lower form may exist."}, "known_errors": ["This sort of step hasn't been checked against measurements on surfaces.", "A search with twice the effort and another seed led DFT to a form of one of the changed surfaces over 0.1 eV lower in 11 of 46 repeated cases (by up to 1.33 eV). Those repeats were made without any deeper search. On halides, slabs with 1.5 to 2.1 times the atoms changed 12 cases' energies by 0.076 eV on average (2.1% of their mean size), and by at most 0.22. VASP, on the same structures and where it found the same total moments, changed 26 cases' energies by 0.035 eV on average (1.3% of their mean size), and by at most 0.18. A finer k-mesh changed 24 cases' energies by 0.007 eV on average (0.2% of their mean size), and by at most 0.08.", "With two or more ligands on the atom, one search alone can miss a far lower form. ", "Molecules and crystals passed our check of the changes between like cases, against measured or tabulated enthalpies, which include the vibrations that these energies lack. r²SCAN+rVV10's mean errors, with their shares of the enthalpies' mean size, were 0.17 eV (5%) for 19 sublimations of halides, 0.10 eV (9%) for 13 gaseous dimers and adducts, 0.31 eV (33%) for 9 gas reactions that each exchange two to four F for Cl (half of it from InF₃ alone) and 0.33 eV (35%) for 4 reactions that form gaseous acetylacetonates. In the first two groups its values mostly lie above the enthalpies. On r²SCAN+rVV10's structures the four shares were 4, 8, 50 and 52% in HSE06-D3(BJ); 11, 10, 39 and 46% in rev-vdW-DF2; 43, 42, 41 and 53% in RPBE; 4, 5, 35 and 24% in ωB97M-V.", "Energies are electronic ones, extrapolated to no smearing, with no zero-point, thermal or entropy terms and no spin–orbit coupling. They hold for this slab and coverage, and the slab's size wasn't varied for this case.", "These are differences between minima. No barrier was calculated, nor any decomposition of the ligands, and each gas is the one written molecule, though some would condense or form larger ones.", "A conversion counts from the free reagent and the bare surface, so it includes the binding of all that stays. The merely adsorbed reagent may lie far lower, so a negative value doesn't show that the oxide is etched."], "values": [{"quantity": "energy of the conversion", "definition": "[the starting surface] + TiCl₄ → [the surface with 1 Ti in place of its Zr atom] + ZrCl₄", "eV": {"r²SCAN+rVV10": 0.7, "HSE06-D3(BJ)": 0.69, "rev-vdW-DF2": 0.68, "RPBE": 0.39, "ωB97M-V": 0.74, "r²SCAN+rVV10 on a finer k-mesh": 0.7}, "agreement": "The 4 methods with dispersion agree on the sign, and span 0.06 eV, or 9% of r²SCAN+rVV10's value. RPBE, without dispersion, has the same sign as r²SCAN+rVV10."}], "states": {"about": "All of these are r²SCAN+rVV10's, unless a key names another method. An atom's number is its place in the cell, and a bonded neighbour is any atom within about 1.3 times the sum of the covalent radii. A slab's gap and edges are those of the whole thin slab at its k-points, surface states and underside included, so they aren't the material's own. Where a molecule has no bound empty level, its LUMO is a state of its box. The dipole is the whole cell's, and is positive where its positive end is on top. Numbers differ from state to state. Positions are those of the reacting atom, its ligands and their bonded neighbours, or of the atoms around a vacancy, with the vacuum along +z.", "each": [{"state": "the starting surface", "formula": "Zr₃₆O₇₂", "bonded_neighbours_Å": {"Zr99": "O106 1.98, O75 2.00, O96 2.13, O78 2.26, O105 2.27, O102 2.28"}, "bonds_that_tie_it_to_the_surface_Å": {"Zr99": [1.98, 2.0, 2.13, 2.26, 2.27, 2.28]}, "bader_charges_e": {"Zr99": 2.65}, "gap_eV": {"r²SCAN+rVV10": 4.17, "HSE06-D3(BJ)": 5.26}, "band_edges_from_the_vacuum_eV": {"r²SCAN+rVV10": {"highest_filled": -6.88, "lowest_empty": -2.71}, "HSE06-D3(BJ)": {"highest_filled": -7.57, "lowest_empty": -2.31}}, "dipole_e_Å": 0.0, "positions_Å": "O75 -0.26 2.79 12.31; O78 -3.07 3.64 12.66; O96 0.11 5.24 13.88; Zr99 -1.19 3.55 13.91; O102 -2.42 1.66 14.27; O105 -2.34 5.45 14.36; O106 0.34 2.67 14.81"}, {"state": "TiCl₄", "formula": "TiCl₄", "bonded_neighbours_Å": {"Ti1": "Cl3 2.17, Cl4 2.17, Cl5 2.17, Cl2 2.17"}, "bader_charges_e": {"Ti1": 2.03, "Cl5": -0.51}}, {"state": "the surface with 1 Ti in place of its Zr atom", "formula": "TiZr₃₅O₇₂", "other_starts_relaxed_by_dft_lie_higher_by_eV": [0.0], "bonded_neighbours_Å": {"Ti108": "O105 1.77, O75 1.85, O96 1.88, O104 2.23, O78 2.24"}, "bonds_that_tie_it_to_the_surface_Å": {"Ti108": [1.77, 1.85, 1.88, 2.23, 2.24]}, "bader_charges_e": {"Ti108": 2.28}, "gap_eV": {"r²SCAN+rVV10": 3.62, "HSE06-D3(BJ)": 4.84}, "band_edges_from_the_vacuum_eV": {"r²SCAN+rVV10": {"highest_filled": -6.96, "lowest_empty": -3.34}, "HSE06-D3(BJ)": {"highest_filled": -7.65, "lowest_empty": -2.8}}, "dipole_e_Å": -0.06, "positions_Å": "O75 -0.28 2.85 12.30; O78 -3.00 3.60 12.70; O96 0.09 5.20 13.70; O104 -2.28 5.45 14.32; O105 0.15 2.79 14.73; Ti108 -1.03 3.70 13.76"}, {"state": "ZrCl₄", "formula": "ZrCl₄", "bonded_neighbours_Å": {"Zr1": "Cl5 2.32, Cl2 2.32, Cl4 2.32, Cl3 2.32"}, "bader_charges_e": {"Zr1": 2.35, "Cl2": -0.59, "Cl3": -0.59, "Cl4": -0.59, "Cl5": -0.59}, "homo_lumo_gap_eV": {"r²SCAN+rVV10": 5.3, "HSE06-D3(BJ)": 6.2}, "positions_Å": "Zr1 7.98 7.99 7.93; Cl2 9.73 6.72 7.08; Cl3 6.27 6.58 8.64; Cl4 8.74 9.26 9.72; Cl5 7.17 9.41 6.27"}]}, "run_times": ["r²SCAN+rVV10 relaxation in our DFT code, with the learned potential PET-MAD choosing the steps, 3 runs (108 atoms): 32 to 37 s each on 16 vCPUs (AMD EPYC).", "r²SCAN+rVV10 single point in our DFT code, with a search for lower electronic states, 5 runs (108 atoms): 66 to 196 s each on 16 vCPUs (AMD EPYC).", "search for low forms with the learned potential PET-MAD and D3(BJ), 3 runs (108 to 111 atoms): 1,262 to 2,670 s each on 16 vCPUs (Intel Xeon).", "search for low forms with the learned potential PET-MAD and D3(BJ), 2 runs (108 to 111 atoms): 1,792 to 2,085 s each on 32 vCPUs (AMD EPYC, Intel Xeon).", "rev-vdW-DF2 single point in our DFT code, with a search for lower electronic states, 2 runs (108 atoms): 32 to 39 s each on 16 vCPUs (AMD EPYC).", "RPBE single point in our DFT code, with a search for lower electronic states, 2 runs (108 atoms): 24 to 29 s each on 16 vCPUs (AMD EPYC).", "HSE06-D3(BJ) single point in our DFT code, with a search for lower electronic states (108 atoms): 20 s on one H200.", "ωB97M-V single point in our DFT code, with a search for lower electronic states (108 atoms): 36 s on one H200.", "search for a molecule's low forms with the learned potential OrbMol-v2, 2 runs (5 atoms): 11 to 16 s each on 8 vCPUs (AMD EPYC, Intel Xeon).", "r²SCAN+rVV10 relaxation of a molecule in our DFT code, with the learned potential OrbMol-v2 choosing the steps, 2 runs (5 atoms): 15 to 17 s each on 16 vCPUs (AMD EPYC).", "r²SCAN+rVV10 single point of a molecule in our DFT code, with a search for lower electronic states, 4 runs (5 atoms): 35 to 44 s each on 8 vCPUs (AMD EPYC).", "rev-vdW-DF2 single point of a molecule in our DFT code, with a search for lower electronic states, 2 runs (5 atoms): 20 to 27 s each on 8 vCPUs (AMD EPYC).", "RPBE single point of a molecule in our DFT code, with a search for lower electronic states, 2 runs (5 atoms): 10 to 11 s each on 8 vCPUs (AMD EPYC).", "HSE06-D3(BJ) single point of a molecule in our DFT code, with a search for lower electronic states (5 atoms): 10 s on one H100.", "ωB97M-V single point of a molecule in our DFT code, with a search for lower electronic states (5 atoms): 16 s on one H200.", "HSE06-D3(BJ) single point in our DFT code, with a search for lower electronic states (108 atoms): 21 s on one H100.", "ωB97M-V single point in our DFT code, with a search for lower electronic states (108 atoms): 43 s on one H100.", "HSE06-D3(BJ) single point of a molecule in our DFT code, with a search for lower electronic states (5 atoms): 12 s on one H200.", "ωB97M-V single point of a molecule in our DFT code, with a search for lower electronic states (5 atoms): 21 s on one H100."]}